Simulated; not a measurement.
{"formula": "LiAsO3", "space_group": "C2/c", "property": "Bader charges", "method": {"name": "r²SCAN, with Bader's analysis of the density", "program": "our DFT code", "known_error": "In our tests on over 100 crystals, our DFT code's and VASP's mean charges of an element differed by 0.01 e in the median, and by about 0.3 e at most, in perchlorates, where our DFT code's match a calculation with all the electrons."}, "notes": ["Sites are numbered by element in the order of the structure's list, and are given only where an element's atoms differ by 0.05 e or more.", "A Bader charge is not an oxidation state: in a salt it's usually smaller, and in an alloy it also counts how the atoms share the space.", "Our own script averages the atoms' charges, and gives any maximum of the density on a bond between two like atoms of a non-metal or metalloid to those atoms.", "The remaining notes are on the crystal's structure and ground state.", "A real form can lie above another if it is made at high pressure or temperature. DFT can also misrank two forms, as r²SCAN puts rutile above anatase, and hcp Co above bcc.", "The gap in r²SCAN is typically 20 to 30% too narrow, by our tests."], "caution": "The crystal's structure or ground state is in some doubt; see the notes after the results.", "values": {"mean_charges_e": {"Li": 0.91, "As": 2.83, "O": -1.25}, "charges_of_unlike_sites_e": {"O1": -1.25, "O2": -1.27, "O3": -1.22}, "mean_basin_volumes_Å3": {"Li": 3.2, "As": 7.8, "O": 15.7}}, "structure": {"cell": {"a": 10.147, "b": 9.326, "c": 5.224, "beta": 110.26}, "sites": [["Li", "4e", 0, 0.105, 0.25], ["Li", "4e", 0, 0.7872, 0.25], ["As", "8f", 0.2081, 0.4043, 0.2366], ["O", "8f", 0.1282, 0.2519, 0.126], ["O", "8f", 0.1195, 0.084, 0.6412], ["O", "8f", 0.1385, 0.4653, 0.4814]], "relaxed_in": "r²SCAN", "starting_structure": "a measured one from the Crystallography Open Database"}, "ground_state": {"method": "r²SCAN", "program": "our DFT code", "energy_above_hull_meV_per_atom": 27, "magnetic_order": "none"}, "notes_on_the_results": {"notes": ["The remaining notes are on the crystal's structure and ground state.", "The crystal lies 27 meV per atom above another structure of this formula, a measured one (COD 1529820) in space group R-3."]}, "run_times": {"this_property": ["Our DFT code, r²SCAN single point with Bader charges (20 atoms, 168 k-points): 9 s on 16 vCPUs (AMD EPYC)."]}}